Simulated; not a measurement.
{"formula": "Y3Ga2Al3", "space_group": "Cmcm", "property": "relaxed structure and formation energy", "method": {"name": "r²SCAN", "program": "dft", "known_error": "On alloys and other crystals with few anions or none in our tests, it missed measured formation enthalpies by 0.05 eV per atom and volumes by 1.5% on average. Its competing phases and elements may have used any of our builds. Put on one zero, their energies agreed within 0.13 meV per atom in nine of ten, but about one magnetic run in fifty ended in another state."}, "notes": ["A learned potential took the relaxation's first steps, and DFT finished it. No distortion of lower symmetry was looked for, except any that an order of spins or orbitals brings, so the crystal may be unstable against one.", "The hull is built from a list of measured and predicted phases of these elements, in the same method. Most of those were relaxed by a learned potential and then loosely by DFT, which in a few left the potential's cell as it was.", "In our tests the cohesive energies of 22 transition metals missed by 0.4 eV per atom on average, and a compound carries its elements' errors in proportion.", "The states at the Fermi level are averaged over about 0.1 eV.", "A label such as Y1 counts that element's sites, in the structure's order.", "The formation energy is relative to hcp Y (ferromagnetic in r²SCAN, unlike the real metal; the moments lower that metal by about 40 meV per Y atom), α-Ga and fcc Al.", "Our list of phases has no other structure of this formula, so none was compared."], "caution": "Some of these results are doubtful; see the notes after them.", "structure": {"cell": {"a": 4.328, "b": 10.71, "c": 14.871}, "sites": [["Y", "4c", 0, 0.1411, 0.25], ["Y", "8f", 0, 0.421, 0.1115], ["Ga", "8f", 0, 0.2875, 0.6061], ["Al", "4c", 0, 0.8556, 0.25], ["Al", "8f", 0, 0.1187, 0.038]], "relaxed_in": "r²SCAN", "before_relaxation": {"source": "a calculated one from the Alexandria database", "space_group": "Cmcm", "cell": {"a": 4.343, "b": 10.756, "c": 14.916}, "sites": [["Y", "4c", 0, 0.1429, 0.25], ["Y", "8f", 0, 0.421, 0.1112], ["Ga", "8f", 0, 0.2886, 0.6074], ["Al", "4c", 0, 0.8603, 0.25], ["Al", "8f", 0, 0.1173, 0.0389]]}}, "values": {"formation_energy_eV_per_atom": -0.609, "energy_above_hull_meV_per_atom": 54, "cohesive_energy_eV_per_atom": 4.21, "band_gap_eV": 0.0, "states_at_fermi_level_per_eV_per_atom": 0.46, "unenhanced_sommerfeld_coefficient_mJ_per_K2_per_mol_of_atoms": 1.08, "density_g_per_cm3": 4.69, "volume_Å3_per_atom": 21.54, "magnetic_order": "antiferromagnetic", "kind_of_order_is_decided_in_this_method": false, "net_moment_μB_per_formula_unit": 0.0, "dimensions_of_bonding": 3, "is_polar": false, "nearest_neighbours_Å": {"Ga–Al": 2.59, "Y–Al": 3.06}, "neighbours": {"Y1": "5 Al (1 at 3.06 and 4 at 3.16 Å), 4 Ga at 3.14 Å and 6 Y (2 at 3.64 and 4 at 3.81 Å)", "Y2": "7 Al at 3.07 to 3.42 Å, 3 Ga (2 at 3.11 and 1 at 3.12 Å) and 4 Y (1 at 3.64, 1 at 3.72 and 2 at 3.81 Å) [1 more Ga at 3.54 Å]", "Ga": "4 Al (2 at 2.59, 1 at 2.63 and 1 at 2.81 Å) and 5 Y (2 at 3.11, 1 at 3.12 and 2 at 3.14 Å)", "Al1": "2 Ga at 2.63 Å (109° apart) and 7 Y (1 at 3.06, 4 at 3.07 and 2 at 3.16 Å)", "Al2": "3 Ga (2 at 2.59 and 1 at 2.81 Å), 1 Al at 2.78 Å and 6 Y at 3.13 to 3.42 Å"}, "shortest_distances_of_other_pairs_Å": {"Ga–Ga": 3.91}, "lowest_mixture_of_other_formulas": [{"formula": "YAl2", "space_group": "Fd-3m", "share_of_atoms": 0.562, "formation_energy_eV_per_atom": -0.581, "structure_is_from": "the Materials Project"}, {"formula": "YGa", "space_group": "Cmcm", "share_of_atoms": 0.25, "formation_energy_eV_per_atom": -0.764, "structure_is_from": "the Materials Project"}, {"formula": "YGa2", "space_group": "P6/mmm", "share_of_atoms": 0.188, "formation_energy_eV_per_atom": -0.773, "structure_is_from": "the Materials Project"}], "energy_above_that_mixture_meV_per_atom": 54}, "notes_on_the_results": {"notes": ["The magnetic order is undecided, since the lowest states are too close to rank with confidence. DFT often gives a metal weak moments that the real one lacks, so this one's may not be real."]}, "run_times": {"relaxation_and_ground_state": ["The learned potential PET-MAD, first guess at the structure, which DFT may not use (16 atoms): 10 s on 4 vCPUs (AMD EPYC).", "r²SCAN single point, 2 runs (16 atoms): 20 s (120 k-points, light settings) and 28 s (40 k-points, spin-polarised) on 4 vCPUs (AMD EPYC).", "r²SCAN single point, 13 runs (spin-polarised): from 12 s (16 atoms, 120 k-points, light settings) to 57 s (32 atoms, 150 k-points) on 16 vCPUs (AMD EPYC), summing to 6.3 min.", "r²SCAN relaxation (16 atoms, 120 k-points, spin-polarised, 5 steps): 29 s on 16 vCPUs (AMD EPYC).", "r²SCAN single point with band energies (32 atoms, 150 k-points, bands at 122 k-points, spin-polarised): 2.1 min on 16 vCPUs (AMD EPYC).", "Together these used 2.5 vCPU-hours."]}}